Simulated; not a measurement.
{"formula": "Mg2Zn15Ga2", "space_group": "R-3m", "property": "Bader charges", "method": {"name": "r²SCAN, with Bader's analysis of the density", "program": "our DFT code", "known_error": "In our tests on over 100 crystals, our DFT code's and VASP's mean charges of an element differed by 0.01 e in the median, and by about 0.3 e at most, in perchlorates, where our DFT code's match a calculation with all the electrons."}, "notes": ["Sites are numbered by element in the order of the structure's list, and are given only where an element's atoms differ by 0.05 e or more.", "A Bader charge is not an oxidation state: in a salt it's usually smaller, and in an alloy it also counts how the atoms share the space.", "Our own script averages the atoms' charges, and gives any maximum of the density on a bond between two like atoms of a non-metal or metalloid to those atoms.", "Electrons between the atoms, as in an electride, count as an atom's unless the density has a maximum there."], "structure": {"cell": {"a": 8.885, "c": 12.939}, "sites": [["Mg", "6c", 0, 0, 0.3593], ["Zn", "9d", 0.5, 0, 0.5], ["Zn", "18f", 0.3301, 0, 0], ["Zn", "18h", 0.1648, 0.8352, 0.4978], ["Ga", "6c", 0, 0, 0.0969]], "relaxed_in": "r²SCAN", "starting_structure": "a calculated one from the Alexandria database"}, "values": {"mean_charges_e": {"Mg": 1.6, "Zn": -0.2, "Ga": -0.11}, "charges_of_unlike_sites_e": {"Zn1": -0.1, "Zn2": -0.21, "Zn3": -0.23}, "mean_basin_volumes_Å3": {"Mg": 7.2, "Zn": 16.2, "Ga": 18.4}}, "ground_state": {"method": "r²SCAN", "program": "our DFT code", "energy_above_hull_meV_per_atom": 39, "magnetic_order": "none"}, "run_times": {"this_property": ["Our DFT code, r²SCAN single point with Bader charges (19 atoms, 400 k-points): 25 s on 16 vCPUs (AMD EPYC)."]}}